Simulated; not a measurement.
{"formula": "La2OSe2", "space_group": "Ibam", "property": "band gap under pressure", "method": {"name": "r²SCAN, from cells of slightly less and more volume with the shape and atoms relaxed, at 0 K", "program": "dft", "known_error": "In our tests of r²SCAN on nine mostly stiff crystals without moments, the gap's dE/d ln V was on average 1.0 eV from the measured one and its dE/dP 7 meV per GPa, though a soft crystal's error per GPa can be many times that."}, "notes": ["The remaining notes are on the crystal's structure and ground state.", "The gap in r²SCAN is typically 20 to 30% too narrow, by our tests."], "caution": "The crystal's structure or ground state is in some doubt; see the notes after the results.", "values": {"gap_slope_with_pressure_meV_per_GPa": -29.8, "gap_slope_with_log_volume_eV": 2.13, "least_direct_gap_slope_with_log_volume_eV": 2.09, "hydrostatic_bulk_modulus_GPa": 71.5}, "structure": {"cell": {"a": 6.611, "b": 12.179, "c": 6.087}, "sites": [["La", "8j", 0.2017, 0.1052, 0], ["O", "4a", 0, 0, 0.25], ["Se", "8j", 0.1684, 0.3542, 0]], "relaxed_in": "r²SCAN", "starting_structure": "a calculated one from the Alexandria database"}, "ground_state": {"method": "r²SCAN", "program": "dft", "energy_above_hull_meV_per_atom": 6, "band_gap_eV": 1.16, "magnetic_order": "none"}, "notes_on_the_results": {"notes": ["With 2% less and more volume (steps of 0.02 in ln V), and the shape and atoms relaxed, the pressure changes by +1.50 and −1.35 GPa, which is a bulk modulus of 71.5 GPa. Each 1% of volume changes a by 0.66%, b by 0.08% and c by 0.27%.", "The r²SCAN gap changes by −44 meV when squeezed and by +41 meV when stretched, so dE/d ln V is 2.13 eV and dE/dP is −29.8 meV per GPa.", "The least direct gap changes by −43 meV when squeezed and by +41 meV when stretched, so its dE/d ln V is 2.09 eV and its dE/dP is −29.3 meV per GPa.", "The remaining notes are on the crystal's structure and ground state.", "The crystal lies 6 meV per atom above another structure of this formula, one from the Materials Project in space group P2_1/c."]}, "run_times": {"this_property": ["r²SCAN relaxation in a fixed cell, 6 runs (10 atoms, 147 k-points): from 10 s (2 steps) to 16 s (3 steps) on 16 vCPUs (AMD EPYC), summing to 79 s.", "r²SCAN single point with band energies, 3 runs (10 atoms, bands at 47 k-points): from 23 s (48 k-points) to 23 s (36 k-points) on 4 vCPUs (Intel Xeon), summing to 69 s.", "Together these used 26 vCPU-minutes."]}}